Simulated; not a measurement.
{"formula": "Na2MgZnF6", "space_group": "P2_1/c", "property": "Bader charges", "method": {"name": "r²SCAN, with Bader's analysis of the density", "program": "our DFT code", "known_error": "In our tests on over 100 crystals, our DFT code's and VASP's mean charges of an element differed by 0.01 e in the median, and by about 0.3 e at most, in perchlorates, where our DFT code's match a calculation with all the electrons."}, "notes": ["A Bader charge is not an oxidation state: in a salt it's usually smaller, and in an alloy it also counts how the atoms share the space.", "Our own script averages the atoms' charges, and gives any maximum of the density on a bond between two like atoms of a non-metal or metalloid to those atoms.", "The remaining notes are on the crystal's structure and ground state.", "The gap of a halide in r²SCAN is typically 25 to 35% too narrow, by our tests."], "values": {"mean_charges_e": {"Na": 0.91, "Mg": 1.79, "Zn": 1.51, "F": -0.85}, "mean_basin_volumes_Å3": {"Na": 8.1, "Mg": 4.4, "Zn": 8.4, "F": 14.1}}, "structure": {"cell": {"a": 5.342, "b": 5.535, "c": 9.342, "beta": 124.8}, "sites": [["Na", "4e", 0.2663, 0.0571, 0.7501], ["Mg", "2a", 0, 0, 0], ["Zn", "2d", 0.5, 0, 0.5], ["F", "4e", 0.1443, 0.0355, 0.2469], ["F", "4e", 0.2492, 0.7049, 0.0543], ["F", "4e", 0.3516, 0.1988, 0.053]], "relaxed_in": "r²SCAN", "starting_structure": "a calculated one from the Alexandria database"}, "ground_state": {"method": "r²SCAN", "program": "our DFT code", "energy_above_hull_meV_per_atom": 2, "magnetic_order": "none"}, "run_times": {"this_property": ["Our DFT code, r²SCAN single point with Bader charges (20 atoms, 200 k-points): 14 s on 16 vCPUs (Intel Xeon)."]}}